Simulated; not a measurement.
{"formula": "BaPdO3", "space_group": "C2/m", "property": "effective masses", "method": {"name": "r²SCAN without spin–orbit coupling or phonons, as the bare bands' conductivity masses, averaged over each edge's carriers at 300 K", "program": "The DFT code and BoltzTraP2 26.3.1"}, "notes": ["A carrier's mass is the harmonic mean over directions.", "The distance to the next band is the least at one k-point, among the states within 0.1 eV of the edge.", "Coordinates of k are in the reciprocal axes of the conventional cell.", "The remaining notes are on the crystal's structure and ground state.", "In our tests on compounds of Rh, Ir, Pd, Pt or Au with oxygen or a halogen, the gap in r²SCAN was typically 30 to 50% narrower than HSE06's, which may itself be too wide."], "caution": "Some of these results are doubtful; see the notes after them.", "structure": {"cell": {"a": 10.012, "b": 5.702, "c": 5.316, "beta": 100.14}, "sites": [["Ba", "4i", 0.3321, 0, 0.2619], ["Pd", "2a", 0, 0, 0], ["Pd", "2c", 0, 0, 0.5], ["O", "4i", 0.1537, 0, 0.8029], ["O", "8j", 0.0774, 0.2297, 0.2778]], "relaxed_in": "r²SCAN", "starting_structure": "a calculated one from the Open Quantum Materials Database"}, "values": {"electron_mass_mₑ": 1.6, "electron_masses_by_direction_mₑ": {"at 17° from the normal to the ab plane": 0.79, "at 17° from a": 3.5, "along b": 3.6}, "electron_density_of_states_mass_mₑ": 4.9, "effective_density_of_conduction_states_at_300_K_per_cm3": 2.8e+20, "conduction_bottom_at": "near k = (0.29, 0.52, 0.41)", "distance_to_the_next_conduction_band_eV": 0.09, "hole_mass_mₑ": 3.3, "hole_masses_by_direction_mₑ": {"at 8° from c": 1.9, "at 8° from the normal to the bc plane": 4.1, "along b": 7.4}, "hole_density_of_states_mass_mₑ": 7.9, "effective_density_of_valence_states_at_300_K_per_cm3": 5.6e+20, "valence_top_at": "zone-boundary point k = (0.5, 0.5, 0)", "distance_to_the_next_valence_band_eV": 0.0}, "ground_state": {"method": "r²SCAN", "program": "dft", "energy_above_hull_meV_per_atom": 16, "magnetic_order": "none"}, "notes_on_the_results": {"notes": ["The gap of these bands, 1.83 eV, is well under HSE06's with spin–orbit coupling, 3.20, so their edges may be other states than the real ones, or have other shapes.", "The remaining notes are on the crystal's structure and ground state.", "The crystal lies 16 meV per atom above another structure of this formula, one built by analogy with a form of BaMnO₃, in space group P6_3cm."], "on_the_method": {"known_error": "We have no test on bands as narrow as its holes', whose masses depend strongly on the functional, and whose real carriers often hop as small polarons."}}, "run_times": {"this_property": ["r²SCAN single point with band energies, 2 runs (10 atoms, 72 k-points): 8 s (bands at 1 k-point) and 17 s (bands at 112 k-points) on 4 vCPUs (AMD EPYC).", "r²SCAN single point with band energies, 4 runs (10 atoms, 72 k-points): from 6 s (bands at 268 k-points) to 10 s (bands at 289 k-points) on 16 vCPUs (AMD EPYC), summing to 33 s.", "BoltzTraP2, band interpolation and Boltzmann transport (10 atoms, 6 bands, 629 irreducible k-points): 11 s on 4 vCPUs (AMD EPYC).", "Together these used 11 vCPU-minutes."]}}